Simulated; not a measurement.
{"formula": "Ba5Ta4O15", "space_group": "P-3m1", "property": "relaxed structure and ground state", "method": {"name": "vdW-DF3-opt2", "program": "VASP 6.6.1", "in_general": "The crystal is relaxed with density functional theory in VASP, a plane-wave PAW code, using vdW-DF3-opt2, a nonlocal van der Waals functional, with spin. DFT starts from a learned potential's guess (PET-MAD or PET-OMat) where that lies near the starting structure, and from the starting structure too where the guess goes far. A few collinear magnetic orders are tried wherever a moment survives, and the relaxation keeps the starting symmetry unless such an order lowers it. All this is at 0 K, for perfectly ordered crystals, without zero-point energy, spin–orbit coupling or a Hubbard U. VASP gives the energies, forces and stresses, and our own optimiser moves the atoms and the cell, with the stress corrected for the finite cutoff."}, "structure": {"cell": {"a": 5.792, "c": 11.808}, "sites": [["Ba", "1a", 0, 0, 0], ["Ba", "2d", "1/3", "2/3", 0.2123], ["Ba", "2d", "1/3", "2/3", 0.5685], ["Ta", "2c", 0, 0, 0.3148], ["Ta", "2d", "1/3", "2/3", 0.896], ["O", "3e", 0.5, 0, 0], ["O", "6i", 0.1647, 0.8353, 0.3875], ["O", "6i", 0.168, 0.832, 0.8085]], "relaxed_in": "vdW-DF3-opt2", "starting_structure": "a measured one from the Crystallography Open Database", "before_relaxation": {"space_group": "P-3m1", "cell": {"a": 5.789, "c": 11.82}, "sites": [["Ba", "1a", 0, 0, 0], ["Ba", "2d", "1/3", "2/3", 0.2128], ["Ba", "2d", "1/3", "2/3", 0.5696], ["Ta", "2c", 0, 0, 0.3141], ["Ta", "2d", "1/3", "2/3", 0.8971], ["O", "3e", 0.5, 0, 0], ["O", "6i", 0.1641, 0.8359, 0.3841], ["O", "6i", 0.1679, 0.8321, 0.8078]]}}, "values": {"volume_Å3_per_atom": 14.3, "density_g_per_cm3": 7.99, "formation_energy_eV_per_atom": -3.271, "band_gap_eV": 3.06, "least_direct_gap_eV": 3.08, "magnetic_order": "none"}, "measured": ["Measured at 298 K: a = 5.789 Å and c = 11.820 Å (Hojamberdiev et al., Dalton Transactions, 2016; COD 7039792). The relaxed volume is the same. In the measured cell, the relaxed fractional coordinates put every atom within 0.05 Å of its measured place."], "notes_on_the_results": {"notes": ["Relaxed Ba₅Ta₄O₁₅: space group P-3m1, 24 atoms in the primitive cell, 14.30 Å³ per atom, 7.99 g/cm³", "Neighbours: Ba1 and Ba2 have 12 O at 2.67 to 3.01 Å [BaO₁₂ cuboctahedron]. Ba3 has 12 O (3 at 2.73, 6 at 2.94 and 3 at 3.28 Å) [BaO₁₂ anticuboctahedron]. Ta1 has 6 O (3 at 1.86 and 3 at 2.23 Å) [TaO₆ octahedron, uneven bonds, angles 82 to 100°]. Ta2 has 6 O (3 at 1.95 and 3 at 2.07 Å) [TaO₆ octahedron, angles 88 to 95°]. O1 has 2 Ta at 2.07 Å (180° apart) and 4 Ba (2 at 2.90 and 2 at 3.01 Å). O2 has 1 Ta at 1.86 Å and 4 Ba (1 at 2.67, 1 at 2.73 and 2 at 2.94 Å). O3 has 2 Ta at 1.95 and 2.23 Å (171° apart) and 4 Ba (1 at 2.82, 2 at 2.91 and 1 at 3.28 Å). The shortest Ba–Ta distance is 3.56 Å and Ba–Ba 3.71 Å.", "Formation energy: −3.271 eV per atom, from bcc Ba (space group Im-3m), bcc Ta (space group Im-3m) and O₂ molecules.", "Magnetism: no moments survive from a start with parallel spins.", "Band gap (vdW-DF3-opt2): 3.06 eV, indirect, from A to Γ. At their nearest, the two edges' k-points lie 0.27 Å⁻¹ apart. The least direct gap is 3.08 eV, at A."]}, "run_times": {"this_calculation": ["VASP, vdW-DF3-opt2 single point, 2 runs (24 atoms): 2.6 min (75 k-points) and 8.4 min (36 k-points, spin-polarised, light settings) on 32 vCPUs (Intel Xeon).", "The learned potential PET-OMat, finite-difference Hessian to precondition DFT's relaxation (24 atoms): 11 s on 4 vCPUs (Intel Xeon).", "VASP, vdW-DF3-opt2 relaxation (24 atoms, 36 k-points, 3 steps): 4.1 min on 32 vCPUs (Intel Xeon).", "VASP, vdW-DF3-opt2 single point with band energies (24 atoms, 36 k-points, bands at 56 k-points): 5.3 min on 32 vCPUs (Intel Xeon).", "Together these used 11 vCPU-hours."]}}